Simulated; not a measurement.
{"film": "amorphous InGaZnO₄ (cooled at 270 K/ps)", "defect": "one H in an oxygen vacancy", "series": "Single H atoms in oxygen vacancies in amorphous InGaZnO₄ (cooled at 270 K/ps), from site to site", "method": "Plane-wave PAW DFT in our DFT code, at the one k-point (¼, ¼, ¼) and at the film's own fixed lattice. r²SCAN found the structures, with the middle of a smooth cutoff at 330 eV in the searches and then at 540 eV. HSE06, DD-PBE0 and HISS are single points at those structures, at 510 eV. DD-PBE0 has 1/ε∞ = 0.279 of exact exchange, by the film's calculated ε∞, and HISS is a double range-separated hybrid. An even number of electrons was relaxed without spin, and then tested for a lower magnetic state in r²SCAN, but in the hybrids only at saddles with a narrow gap. \"HSE06, relaxed\" is no single point, but has each structure converged again in HSE06. At each charge DFT relaxed starting structures about the site, and for a full shell that stayed there a learned potential proposed more. The lowest form at the site was taken, which needn't be the lowest in the cell. Where hops were searched, it then settled, step by step, into any lower minimum that it reaches with its electrons kept, either over less than 0.2 eV or, if that minimum is no hop away, by a way no higher than its lowest hop. Values are for the settled form unless they say otherwise. Only forms with the H on metal were searched, and a hydroxyl beside trapped electrons may lie lower. Further electrons count as the defect's if a metal within 4.2 Å of the H has a good share of them, so their trap may be a new bond beside it. Some starts at −1 moved metals or an O by 1 to 3 Å to make room for one, and how fast such a form arises is unknown. The learned potential followed up only the first round of those starts, and only where that gave a new or lower form. A formation energy has the Fermi level at the conduction edge, counts O from ½O₂ and H from ½H₂ at rest, and has Kumagai and Oba's correction for a charge's images. A level (q/q′) is the Fermi level at which those charges tie. Levels are counted from the same method's conduction edge in the perfect cell, with its atoms at rest, so a negative one is in the gap and a positive one in the band. That edge is at Γ, from a 2×2×2 mesh. Electrons that spread over more than a quarter of the atoms are the band's, and give no value. Atoms' shares and charges, lengths and harmonic wavenumbers are r²SCAN's. A free energy adds the ideal gas and three modes for each atom that comes or goes, and no other change in the film's vibrations or edges. To see whether the glass itself had relaxed, each full shell's form was undone, with any missing O put back in the best of up to 25 holes. A form one hop away wasn't, and may include such a gain. It's the end of one of the lowest few hops, and others may end lower. In, Ga and Zn count as bonded to O within 2.65, 2.35 and 2.5 Å, and to H within 2.45, 2.2 and 2.25. A bond to O is broken or made if it passes that by 0.15 Å on both sides. Coordinates are in Å from the O, the vacant site, the H or the middle of two H.", "film's_making": "The film is modelled by 8 cubic, periodic and stoichiometric cells of 168 atoms, with no surface and no hydrogen of their own. A learned potential cooled each from a melt, at 270 K/ps from 1,900 to 700 K, at no pressure. r²SCAN relaxed the cells to zero pressure, though a cube keeps a shear stress of about 1 GPa, and aged them: it put a vacancy (neutral, and +2) or a proton at each O, or a hydride beside each metal atom, relaxed, undid that and relaxed again, and kept any form that was over 0.04 eV lower with no O–O or metal–metal bond. A wider search can still find lower ones. A sputtered or ALD film isn't made so, and its structure may differ.", "known_errors": "At 34 sites r²SCAN's search was repeated with twice the effort and another seed. Of their 60 forms, 49 kept their energy within 0.05 eV. Seven came out lower, by up to 0.4 eV (about 30% of r²SCAN's gap), and four higher, by up to 0.75. Forms in five compositions were relaxed again in cells eight times as large, in r²SCAN at the lower cutoff and with no new search. Some bare vacancies then gave their electrons to the band, and fell by 0.4 to 1.5 eV (30% of r²SCAN's gap or more), so the small cell can hold forms that a film wouldn't. They were all three neutral ones whose filled level lay within 0.3 eV of the conduction edge, three of 13 from there to 0.7, and seven of nine at +1 within 0.6, but none of 13 deeper forms. With electrons kept at the defect, 39 levels moved by 0.05 eV (root mean square; 4% of that gap), and 81 formation energies by 0.06, but 20 others, in which more than five atoms move over 0.5 Å, by 0.18 (15%). At the same structures, 16 r²SCAN levels differed in VASP by 0.04 eV, and 40 formation energies by 0.07 (root mean squares; 3 and 5% of the gap). From each method's conduction edge, 29 levels lay on average 0.57 eV higher in r²SCAN than in the RPA with G₀W₀'s edge, and 0.40 higher in HSE06 (19 and 14% of G₀W₀'s gap). DD-PBE0's and HISS's differed from the RPA's by 2 and 5% of it (root mean squares), though their gaps are 17% wider. Those tests were made before starts that rearrange the film were added at −1. With about twice the starts, that form's energy then stayed within 0.05 eV at 11 of 16 sites, fell at two, by up to 0.7 eV (about half of r²SCAN's gap), and rose at three, by up to 0.5. In cells eight times as large, 20 forms with two electrons trapped beside one H were relaxed again too. Five of the nine whose filled level lay over r²SCAN's conduction edge or within 0.3 eV of it gave them to the band, but none of 11 deeper ones. With their electrons kept, their levels moved by 0.05 eV (root mean square; 3% of r²SCAN's gap). ", "lab_check": "We found no measured thermodynamic level or formation energy of this defect in an amorphous film, so those and their trends with composition are unchecked. In crystalline ZnO, r²SCAN makes H on an O site a shallow donor, as is observed. Five of hydrogen's harmonic wavenumbers in crystalline ZnO and In₂O₃ were 5.3% from measured ones in r²SCAN (root mean square, with the stretches' anharmonicity taken out), which just misses our bar of 5%. This defect's two were 8% low and 5% high. HSE06's gap of amorphous InGaZnO₄ is 21% under measured ones, and DD-PBE0's and HISS's are 8 to 9% over.", "cell": {"atoms": "In24 Ga24 Zn24 O96", "side_Å": 12.91, "film's_density_g/cm³": 5.75}, "site": "cell 5, site 145 (In2Ga), an O that was chosen at random, apart from its cell's others", "that_O_in_the_perfect_film": {"its_metals_(and_how_many_O_each_has)": "Ga at 1.86 Å (5 O), In at 2.18 Å (5 O), In at 2.26 Å (6 O)", "Bader_charge_e": -1.3, "electron's_potential_energy_over_the_mean_at_O_eV": -0.23, "atoms_within_3.5_Å_xyz": "O 0.00 0.00 0.00; Ga 0.35 1.73 0.58; In -1.95 -0.34 -0.93; In 1.47 -1.24 -1.19; O 0.44 2.25 -1.51; O 1.54 -2.15 0.76; Zn -0.48 -2.59 0.99; O 0.29 1.04 2.65; O -1.64 -2.39 -0.56; In 1.56 -0.78 2.44; O -1.34 -0.08 -2.90; Ga -0.08 1.28 -2.94; O -1.00 2.99 0.77; O -2.55 1.67 -1.16; O -0.24 -1.72 2.81; O 1.37 0.07 -3.04; O 1.97 2.64 0.76"}, "cell's_gap_eV": {"r²SCAN": 0.95, "HSE06": 2.08, "DD-PBE0": 3.06, "HISS": 2.93, "HSE06, relaxed": 2.19}, "calculated_static_permittivity_in_the_correction": 12.3, "charges": [{"charge": "+1", "starting_structures": "28", "hydrogen_is": "H on metal", "hydrogen": [{"nearest_O_Å": 2.619, "its_metals": "Ga at 1.66 Å (4 O), In at 2.31 Å (4 O)", "Bader_charge_e": -0.47}], "from_the_chosen_site_Å": 0.47, "film's_change": {"furthest_move": "Zn by 0.51 Å", "move_over_0.5_Å": "1 Zn", "bonds_broken": "1 In–O and 1 Zn–O", "bonds_made": "1 Zn–O"}, "atoms_within_3.5_Å_xyz": "H 0.00 0.00 0.00; Ga 0.56 1.50 0.42; In -1.83 -0.57 -1.30; O 0.63 1.88 -1.71; O 0.65 0.84 2.40; O 1.75 -2.29 0.30; O -0.79 2.76 0.52; O -1.22 -2.51 -0.93; Zn -0.23 -2.85 0.71; In 1.87 -1.67 -1.71; O -2.30 1.44 -1.46; In 1.90 -1.09 2.20; O 0.09 -1.99 2.47; O 2.21 2.36 0.48; Zn -0.81 -0.25 3.19; Ga 0.20 1.00 -3.22; Ga -2.54 2.23 0.16; O -1.06 -0.35 -3.20", "H's_wavenumbers_cm⁻¹": [1477, 813, 533], "formation_energy_eV": {"r²SCAN": 3.61, "HSE06": 3.68, "DD-PBE0": 4.11, "HISS": 4.25, "HSE06, relaxed": 3.72}, "of_which_the_images'_correction_in_r²SCAN_eV": 0.11, "a_lower_form_one_hop_away": {"hop": "from H on metal to a hydroxyl", "barrier_in_r²SCAN_eV": 1.24, "formation_energy_eV": {"r²SCAN": 3.32, "HSE06": 3.32, "DD-PBE0": 3.77, "HISS": 4.0, "HSE06, relaxed": 3.36}}, "to_add_for_a_free_energy_eV": {"note": "Those two gases can't be in equilibrium together. In H₂, water sets a far lower potential for O, which wasn't calculated."}}, {"charge": "0", "starting_structures": "11, of which 7 gave electrons to the conduction band", "hydrogen_is": "H on metal", "hydrogen": [{"nearest_O_Å": 2.451, "its_metals": "Ga at 1.79 Å (5 O), In at 1.97 Å (5 O)", "Bader_charge_e": -0.49}], "trapped_electrons": {"of_the_highest_filled_level": "In with 4 O has 34% (and gains 0.49 e), Zn with 3 O has 5% (and gains 0.07 e)", "closest_of_those_metals": "In–Zn at 3.08 Å, against 3.05 in the perfect film"}, "from_the_chosen_site_Å": 0.95, "film's_change": {"furthest_move": "O by 3.26 Å", "move_over_0.5_Å": "2 O and 4 Zn", "bonds_broken": "3 In–O, 1 Ga–O and 4 Zn–O", "bonds_made": "2 In–O, 2 Ga–O and 3 Zn–O"}, "trapped_electrons'_Kohn–Sham_level_eV": {"r²SCAN": -0.13, "HSE06": -0.66, "DD-PBE0": -1.52, "HISS": -1.14, "HSE06, relaxed": -0.71}, "formation_energy_eV": {"r²SCAN": 3.78, "HSE06": 3.66, "DD-PBE0": 3.7, "HISS": 3.95, "HSE06, relaxed": 3.66}}, {"charge": "−1", "starting_structures": "82, of which 43 gave electrons to the conduction band, 2 went to another place or bonding and 2 trapped their charge elsewhere in the film", "hydrogen_is": "H on metal", "hydrogen": [{"nearest_O_Å": 2.463, "its_metals": "Ga at 1.76 Å (5 O), In at 2.02 Å (5 O)", "Bader_charge_e": -0.5}], "trapped_electrons": {"of_the_highest_filled_level": "Zn with 2 O has 18% (and gains 0.51 e), In with 4 O has 17% (and gains 0.63 e)", "closest_of_those_metals": "Zn–In at 2.61 Å, against 3.54 in the perfect film"}, "from_the_chosen_site_Å": 0.98, "film's_change": {"furthest_move": "O by 3.26 Å", "move_over_0.5_Å": "3 O, 4 Zn and 1 In", "bonds_broken": "2 In–O, 1 Ga–O and 5 Zn–O", "bonds_made": "1 In–O, 2 Ga–O and 2 Zn–O"}, "atoms_within_3.5_Å_xyz": "H 0.00 0.00 0.00; Ga -0.67 1.48 0.68; In 0.64 -1.49 -1.21; O -0.59 1.97 -1.36; O 0.52 -2.40 0.71; O -2.39 0.37 0.87; O 1.01 2.42 0.85; O 2.48 -0.39 -1.17; In 2.53 1.19 0.19; O -0.54 0.81 2.69; In 0.50 -1.16 2.70; O 0.46 -0.12 -2.97; O 2.28 -0.17 1.97; Ga -1.02 1.07 -2.85; In -3.03 -0.52 -0.93", "H's_wavenumbers_cm⁻¹": [1381, 838, 650], "trapped_electrons'_Kohn–Sham_level_eV": {"r²SCAN": -0.63, "HSE06": -1.33, "DD-PBE0": -2.21, "HISS": -1.89, "HSE06, relaxed": -1.34}, "formation_energy_eV": {"r²SCAN": 4.13, "HSE06": 3.72, "DD-PBE0": 3.34, "HISS": 3.64, "HSE06, relaxed": 3.67}, "of_which_the_images'_correction_in_r²SCAN_eV": 0.1, "to_add_for_a_free_energy_eV": {"note": "Those two gases can't be in equilibrium together. In H₂, water sets a far lower potential for O, which wasn't calculated."}}], "level_(+1/−1)_from_the_conduction_edge_eV": {"r²SCAN": 0.26, "HSE06": 0.02, "DD-PBE0": -0.39, "HISS": -0.31, "HSE06, relaxed": -0.02}, "that_level_with_the_lower_forms_one_hop_away_eV": {"r²SCAN": 0.41, "HSE06": 0.2, "DD-PBE0": -0.22, "HISS": -0.18, "HSE06, relaxed": 0.15}, "stable_charge_at_the_conduction_edge,_before_any_hop": {"r²SCAN": "+1", "HSE06": "0", "DD-PBE0": "−1", "HISS": "−1", "HSE06, relaxed": "0"}, "those_methods_agree_on_it": false, "formation_energy_of_this_site's_vacancy_with_no_H,_before_any_settling_elsewhere,_by_charge_eV": {"+2": {"r²SCAN": 4.58, "HSE06": 4.83, "DD-PBE0": 5.69, "HISS": 5.87, "HSE06, relaxed": 4.9}, "0": {"r²SCAN": 4.03, "HSE06": 3.84, "DD-PBE0": 3.91, "HISS": 4.3, "HSE06, relaxed": 3.83}}, "energy_of_filling_it_from_H₂,_for_each_H,_with_electrons_at_the_conduction_edge_eV": {"from charge 0 to +1": {"r²SCAN": -0.42, "HSE06": -0.16, "DD-PBE0": 0.2, "HISS": -0.05, "HSE06, relaxed": -0.11}, "from charge +2 to +1": {"r²SCAN": -0.97, "HSE06": -1.15, "DD-PBE0": -1.58, "HISS": -1.62, "HSE06, relaxed": -1.19}}, "notes": ["At charge 0, in r²SCAN, the highest filled level lies over the conduction edge or within 0.6 eV of it, so in a larger cell the band may take its electrons.", "At charge −1, a start whose charge was trapped further off, and so doesn't count as this defect's, lay 1.0 eV lower in the search.", "At charge −1, the film doesn't go back once the defect is undone, but in r²SCAN stays 0.25 eV over where it began.", "In relaxed HSE06, the other charge is the stable one after that hop."], "note_on_the_runs": "A run of rough relaxations has up to four, with the time of all and the steps of the longest.", "run_times": ["rough r²SCAN relaxations of a search, in our DFT code, 16 runs (168 atoms): 64 to 379 s each on 8 vCPUs (AMD EPYC, Intel Xeon).", "relaxations with a learned potential, and not DFT, 2 runs (168 atoms): 7 to 8 s each on one shared H100.", "rough r²SCAN relaxations of a search, in our DFT code, 35 runs (168 atoms): 127 to 2,786 s each on 4 vCPUs (AMD EPYC, Intel Xeon).", "r²SCAN relaxation and single point, in our DFT code, 6 runs (168 atoms): 211 to 999 s each on 8 vCPUs (AMD EPYC, Intel Xeon).", "single points in HSE06, DD-PBE0, HISS, with the search for lower states, in our DFT code, 2 runs (168 atoms): 44 to 75 s each on one H200.", "HSE06 relaxation and single point, in our DFT code, 2 runs (168 atoms): 24 to 31 s each on one H200.", "r²SCAN force constants by finite differences, in our DFT code, 3 runs (168 atoms): 241 to 339 s each on 8 vCPUs (AMD EPYC, Intel Xeon).", "single points in HSE06, DD-PBE0, HISS, with the search for lower states, in our DFT code, 2 runs (168 atoms): 41 to 112 s each on one H100.", "HSE06 relaxation and single point, in our DFT code, 2 runs (168 atoms): 25 to 61 s each on one H100.", "the molecule O₂ in each method, in our DFT code (2 atoms): 69 s on one H200.", "the molecule H₂ in each method, in our DFT code (2 atoms): 52 s on one H200.", "single points in r²SCAN, HSE06, DD-PBE0, HISS, with the search for lower states, in our DFT code (168 atoms): 119 s on one H200.", "single points in HSE06, with the search for lower states, in our DFT code (168 atoms): 36 s on one H200."]}